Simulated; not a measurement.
{"material": "amorphous SiO₂/largely crystalline HfO₂ with an oxide layer of 75% V and 25% Lu", "family": "dipole layers between amorphous silica and largely crystalline hafnia", "design": {"dopant": "Lu", "codopant": "V", "share": 75}, "added_cations_1e14_per_cm2": {"Lu": 1.81, "V": 5.44}, "method": "Learned potentials made this structure. NEP89 quenched the two films, and PET-MAD relaxed them, and then, with every mass set to 25 u, melted the middle of the stack at 5000 K, held it at 3200 K for 4.5 ps, cooled it to 1400 K in 9 ps and then to 100 K, and relaxed it. r²SCAN at 500 eV (PAW, Γ point, dipole correction) then relaxed it for up to 12 steps, towards 0.12 eV/Å. Atoms tagged 0 stayed where the potentials put them, and those tagged 2 moved as one body. The undoped stacks' and crystalline oxides' values were calculated beforehand in the DFT code, with the same PAW files. A threshold shift is the vacuum step of a blank, which is the same stack with a layer of HfO₂, less this stack's.", "check_against_measurements": "This method missed its check: for six elements, differences between mean shifts were 0.32 V off, where 0.25 was allowed and predicting no change gives 0.44. That supports a large change's direction, and not its size. The other quantities are unchecked. No measured shift was compared for Lu. No measured shift was compared for V.", "limits": "There is no silicon channel, gate metal or fixed charge, and the layer was put at the interface by hand. The potentials have no explicit long-range electrostatics. PET-MAD's energies favour large dipoles more than r²SCAN's do, so it probably exaggerates differences between layers. The slab's free faces can set its gap. The melt's height is fixed by an assumed volume for each oxide, which the added thickness mostly repeats.", "note": "This is one small glass. Its step scatters from glass to glass by 0.6 to 1.2 V, depending on the layer, so only the mean of many is a prediction. A state's shares are as the DFT code divides it among the atoms, and another division would give other shares.", "zero_of_the_shifts": "The blank only adds HfO₂ to HfO₂, which should shift nothing, yet its vacuum step lies 0.26 ± 0.05 V from that of the stack with no layer, for an unknown cause. So the zero of these shifts is unsure by about that much, and those from the blank were mostly more negative than the measured ones. This layer's mean shift is negative from the blank and positive from the stack with no layer, so the calculation doesn't show which way it moves a threshold.", "threshold_shift_of_all_cells_V": {"mean": -0.112, "standard_error": 0.066, "cells": 127, "mean_from_the_stack_with_no_layer": 0.15}, "r2SCAN": {"vacuum_step_hafnia_less_silica_eV": -0.38, "slab_gap_eV": 1.141, "highest_filled_state_shares": {"O": 0.9, "Si": 0.01, "Hf": 0.03, "V": 0.0, "Lu": 0.06}, "lowest_empty_state_shares": {"O": 0.25, "Si": 0.01, "Hf": 0.0, "V": 0.73, "Lu": 0.0}, "threshold_shift_V": -1.015, "largest_force_left_eV_per_angstrom": 0.086, "dopants": {"Lu": {"effective_coordination_number": 5.52, "oxygen_bond_angstrom": 2.203, "share_of_its_oxygens_on_Si": 0.25, "share_of_its_oxygens_on_Hf": 0.5}, "V": {"effective_coordination_number": 3.94, "oxygen_bond_angstrom": 1.715, "share_of_its_oxygens_on_Si": 0.36, "share_of_its_oxygens_on_Hf": 0.23}}, "Si_O_Si_bridges": 40, "oxygens_on_one_Si": 17, "O_O_bonds": 0}, "structure_from_the_learned_potentials": {"cell_angstrom": [10.5, 10.5, 30.0], "elements": "O O Si O Si O O O O O Si Si O O O O O O O Si O O Si O O O O O Si O O O O Si O Si O Si O O Si O O O Si O O O Si O Si Si Si Si Si O O O O O O O O O Si Si Si Si O Si O Si O O O Hf O O O O O O O Hf Hf O O O O O Hf Hf O O O O O O Hf Hf O O Hf O Hf O O Hf Hf O Hf Hf O O Hf O Hf O O Hf O O O O O O Hf O Hf O O Hf O O O Hf O Hf Hf O O Hf Hf O O V O O O O V V O O O O V Lu O Lu V O O O O O V O O O", "tags": "11101100100001111100010011001010101110101001101101000000001100000111111121221212111222211121221111211111122112211222122221212222112211121122211211111111111111111111111111", "positions_angstrom": [[9.253, 5.227, 19.146], [10.226, 4.626, 9.654], [1.156, 0.717, 9.361], [2.556, 7.418, 8.846], [0.498, 1.418, 19.711], [4.381, 4.934, 14.234], [2.048, 0.667, 8.019], [3.734, 3.728, 6.086], [1.281, 9.675, 9.932], [0.396, 8.59, 7.802], [4.088, 7.032, 8.496], [5.14, 9.681, 6.967], [4.251, 5.845, 7.408], [3.548, 0.951, 11.839], [4.435, 9.196, 11.914], [0.479, 3.947, 15.019], [0.214, 7.261, 10.065], [0.838, 5.448, 11.831], [7.866, 5.01, 7.697], [4.957, 4.532, 6.77], [5.914, 10.472, 8.168], [8.27, 10.422, 9.334], [1.022, 4.642, 8.659], [4.654, 8.32, 7.706], [7.105, 1.542, 13.657], [6.509, 9.001, 10.396], [7.579, 8.41, 7.997], [7.849, 2.363, 8.436], [9.556, 7.385, 17.144], [9.134, 9.117, 5.925], [9.611, 1.905, 13.557], [1.551, 3.405, 7.748], [7.136, 4.233, 10.074], [1.189, 8.236, 9.15], [2.894, 3.037, 15.636], [10.176, 5.883, 10.739], [3.24, 9.952, 18.735], [7.139, 3.821, 8.516], [3.426, 6.077, 11.928], [9.204, 5.132, 5.554], [2.32, 5.022, 11.307], [6.347, 9.361, 5.891], [3.873, 10.435, 6.294], [2.269, 4.986, 9.677], [3.676, 10.243, 12.907], [7.524, 7.031, 5.81], [6.02, 4.904, 12.219], [10.217, 1.377, 9.029], [2.306, 0.413, 6.436], [1.621, 1.792, 10.477], [7.704, 5.474, 6.148], [7.001, 9.549, 8.992], [0.225, 5.644, 5.941], [2.143, 3.384, 6.206], [7.676, 8.526, 6.372], [5.615, 3.677, 7.987], [6.231, 4.824, 5.742], [2.024, 1.841, 5.702], [4.83, 7.097, 9.95], [8.442, 1.717, 11.124], [0.423, 7.21, 5.485], [0.58, 5.734, 7.535], [1.295, 9.807, 5.77], [1.266, 4.502, 5.377], [0.193, 8.676, 6.21], [5.371, 8.157, 11.109], [7.517, 4.785, 11.529], [8.684, 1.44, 9.525], [8.658, 5.962, 11.326], [8.265, 2.161, 12.697], [2.495, 9.286, 13.541], [2.415, 2.08, 11.837], [9.252, 6.787, 22.789], [2.034, 2.04, 19.256], [7.502, 9.54, 24.562], [5.755, 8.251, 24.182], [8.471, 10.275, 15.059], [2.256, 4.267, 22.599], [3.965, 5.356, 20.829], [4.006, 1.857, 24.621], [0.477, 0.019, 18.754], [4.128, 8.004, 20.688], [0.499, 2.802, 20.863], [9.258, 3.008, 24.187], [0.504, 0.423, 23.088], [5.76, 4.259, 22.602], [0.508, 1.857, 24.616], [3.977, 5.428, 16.983], [0.578, 8.166, 20.684], [9.561, 7.791, 18.814], [9.253, 8.252, 24.181], [9.364, 9.367, 20.269], [3.999, 9.541, 24.557], [7.503, 7.099, 24.609], [7.829, 1.494, 16.841], [8.44, 10.13, 18.626], [4.027, 0.142, 20.978], [2.328, 7.532, 18.957], [7.504, 5.668, 23.082], [4.706, 9.478, 17.363], [7.504, 0.152, 20.91], [5.992, 7.262, 12.303], [5.822, 9.19, 20.497], [7.505, 2.815, 20.576], [2.427, 9.095, 20.392], [4.001, 7.101, 24.608], [4.004, 4.296, 24.554], [2.231, 3.845, 20.53], [7.462, 1.348, 19.075], [0.5, 9.542, 24.553], [4.002, 5.67, 23.082], [7.602, 6.47, 19.108], [7.508, 8.069, 20.379], [7.508, 1.855, 24.623], [4.005, 0.423, 23.094], [0.506, 4.298, 24.55], [4.022, 6.421, 19.098], [5.758, 9.51, 22.604], [2.255, 6.79, 22.784], [5.758, 3.005, 24.189], [2.257, 1.537, 22.8], [0.384, 0.317, 21.011], [5.754, 6.784, 22.792], [2.144, 4.978, 18.821], [2.252, 9.513, 22.599], [9.256, 4.262, 22.599], [2.257, 3.009, 24.185], [5.757, 1.534, 22.807], [4.015, 1.355, 19.301], [10.04, 8.61, 16.296], [9.255, 1.538, 22.803], [7.506, 0.42, 23.095], [0.601, 5.325, 20.987], [0.265, 6.258, 17.238], [5.391, 7.931, 18.477], [2.253, 8.253, 24.178], [4.004, 2.857, 20.724], [5.792, 3.962, 20.468], [0.503, 5.672, 23.077], [7.509, 4.296, 24.557], [9.248, 9.513, 22.602], [9.237, 3.848, 20.565], [0.612, 6.508, 19.369], [0.504, 7.102, 24.604], [7.482, 5.326, 20.974], [2.927, 7.975, 14.709], [2.908, 3.615, 11.804], [3.271, 8.651, 16.226], [5.876, 5.368, 18.984], [5.689, 2.532, 18.899], [4.034, 1.838, 15.577], [0.502, 2.362, 14.492], [8.191, 3.77, 12.567], [5.995, 10.182, 15.94], [1.959, 6.638, 14.916], [6.457, 5.332, 15.793], [4.854, 6.008, 12.91], [9.792, 0.05, 16.964], [8.055, 6.814, 17.157], [1.783, 5.047, 16.387], [7.243, 0.751, 15.366], [4.124, 0.628, 14.252], [5.754, 0.024, 18.922], [1.683, 1.907, 13.254], [4.42, 7.407, 14.156], [5.474, 2.804, 15.714], [5.069, 4.623, 15.837], [0.582, 1.367, 15.81], [9.514, 2.101, 19.169], [3.966, 1.079, 17.093]]}, "structure_after_r2SCAN": {"cell_angstrom": [10.5, 10.5, 30.0], "elements": "O O Si O Si O O O O O Si Si O O O O O O O Si O O Si O O O O O Si O O O O Si O Si O Si O O Si O O O Si O O O Si O Si Si Si Si Si O O O O O O O O O Si Si Si Si O Si O Si O O O Hf O O O O O O O Hf Hf O O O O O Hf Hf O O O O O O Hf Hf O O Hf O Hf O O Hf Hf O Hf Hf O O Hf O Hf O O Hf O O O O O O Hf O Hf O O Hf O O O Hf O Hf Hf O O Hf Hf O O V O O O O V V O O O O V Lu O Lu V O O O O O V O O O", "tags": "11101100100001111100010011001010101110101001101101000000001100000111111121221212111222211121221111211111122112211222122221212222112211121122211211111111111111111111111111", "positions_angstrom": [[9.844, 4.556, 18.869], [10.257, 4.596, 9.673], [1.145, 0.688, 9.343], [2.556, 7.418, 8.846], [1.064, 0.742, 19.408], [4.412, 4.619, 14.139], [2.048, 0.667, 8.019], [3.734, 3.728, 6.086], [1.266, 9.662, 9.933], [0.396, 8.59, 7.802], [4.088, 7.032, 8.496], [5.14, 9.681, 6.967], [4.251, 5.845, 7.408], [3.662, 0.742, 11.653], [4.498, 8.94, 11.831], [0.909, 3.66, 14.849], [0.254, 7.224, 10.079], [0.943, 5.372, 11.827], [7.866, 5.01, 7.697], [4.957, 4.532, 6.77], [5.914, 10.472, 8.168], [8.277, 10.418, 9.295], [1.022, 4.642, 8.659], [4.654, 8.32, 7.706], [7.406, 1.205, 13.544], [6.571, 8.925, 10.377], [7.579, 8.41, 7.997], [7.849, 2.363, 8.436], [10.055, 6.746, 16.852], [9.134, 9.117, 5.925], [9.869, 1.763, 13.418], [1.551, 3.405, 7.748], [7.21, 4.228, 10.076], [1.189, 8.236, 9.15], [3.25, 2.532, 15.626], [10.252, 5.84, 10.782], [3.778, 9.343, 18.483], [7.139, 3.821, 8.516], [3.556, 5.896, 11.882], [9.204, 5.132, 5.554], [2.397, 4.891, 11.279], [6.347, 9.361, 5.891], [3.873, 10.435, 6.294], [2.308, 4.939, 9.652], [3.802, 10.053, 12.769], [7.524, 7.031, 5.81], [6.141, 4.673, 12.271], [10.239, 1.351, 8.919], [2.306, 0.413, 6.436], [1.593, 1.715, 10.499], [7.704, 5.474, 6.148], [7.001, 9.549, 8.992], [0.225, 5.644, 5.941], [2.143, 3.384, 6.206], [7.676, 8.526, 6.372], [5.615, 3.677, 7.987], [6.231, 4.824, 5.742], [2.024, 1.841, 5.702], [4.902, 6.973, 9.879], [8.588, 1.671, 11.049], [0.423, 7.21, 5.485], [0.58, 5.734, 7.535], [1.295, 9.807, 5.77], [1.266, 4.502, 5.377], [0.193, 8.676, 6.21], [5.492, 7.97, 11.042], [7.634, 4.668, 11.565], [8.724, 1.424, 9.456], [8.758, 5.866, 11.413], [8.478, 2.016, 12.635], [2.637, 9.119, 13.472], [2.546, 1.896, 11.77], [9.844, 6.067, 22.497], [2.59, 1.376, 18.959], [8.094, 8.82, 24.271], [6.347, 7.531, 23.891], [8.949, 9.782, 14.694], [2.848, 3.548, 22.307], [4.536, 4.677, 20.553], [4.598, 1.137, 24.33], [0.974, -0.639, 18.424], [4.699, 7.343, 20.408], [1.064, 2.107, 20.574], [9.85, 2.289, 23.895], [1.096, -0.296, 22.797], [6.352, 3.539, 22.31], [1.1, 1.138, 24.324], [4.533, 5.078, 16.76], [1.111, 7.497, 20.387], [10.074, 7.142, 18.52], [9.845, 7.532, 23.89], [9.916, 8.716, 19.954], [4.591, 8.822, 24.265], [8.095, 6.38, 24.318], [8.253, 0.881, 16.587], [8.932, 9.464, 18.314], [4.624, -0.542, 20.701], [2.881, 6.899, 18.697], [8.096, 4.948, 22.791], [5.221, 8.888, 17.102], [8.077, -0.534, 20.612], [6.147, 7.001, 12.132], [6.381, 8.531, 20.207], [8.065, 2.146, 20.319], [2.967, 8.441, 20.12], [4.593, 6.382, 24.317], [4.596, 3.577, 24.263], [2.783, 3.185, 20.231], [7.992, 0.699, 18.825], [1.092, 8.823, 24.262], [4.594, 4.951, 22.791], [8.184, 5.781, 18.842], [8.054, 7.397, 20.079], [8.1, 1.135, 24.332], [4.596, -0.296, 22.803], [1.098, 3.578, 24.258], [4.59, 5.822, 18.871], [6.35, 8.79, 22.312], [2.847, 6.07, 22.493], [6.35, 2.286, 23.898], [2.849, 0.818, 22.509], [1.031, -0.388, 20.692], [6.346, 6.064, 22.501], [2.703, 4.349, 18.518], [2.843, 8.794, 22.307], [9.848, 3.543, 22.308], [2.849, 2.289, 23.893], [6.349, 0.814, 22.516], [4.572, 0.721, 19.066], [10.457, 7.99, 15.982], [9.847, 0.818, 22.511], [8.098, -0.299, 22.804], [1.187, 4.638, 20.691], [0.815, 5.694, 16.985], [5.902, 7.338, 18.16], [2.845, 7.534, 23.886], [4.553, 2.198, 20.47], [6.346, 3.309, 20.188], [1.095, 4.953, 22.785], [8.1, 3.576, 24.266], [9.84, 8.793, 22.311], [9.808, 3.157, 20.278], [1.158, 5.861, 19.095], [1.096, 6.382, 24.313], [8.069, 4.638, 20.672], [3.117, 7.75, 14.567], [2.955, 3.458, 11.756], [3.539, 8.322, 16.078], [6.429, 4.739, 18.706], [6.246, 1.895, 18.653], [4.486, 1.463, 15.444], [0.757, 2.069, 14.41], [8.322, 3.621, 12.572], [6.434, 9.597, 15.594], [2.246, 6.358, 14.719], [6.778, 5.196, 15.154], [4.971, 5.813, 12.884], [10.216, -0.566, 16.669], [8.601, 6.066, 16.867], [2.382, 4.623, 16.131], [7.685, 0.194, 15.094], [4.48, 0.359, 14.041], [6.29, -0.61, 18.628], [1.971, 1.575, 13.237], [4.674, 7.187, 14.047], [5.869, 2.543, 15.508], [5.507, 4.338, 15.506], [0.792, 1.076, 15.727], [10.056, 1.418, 18.9], [4.561, 0.563, 16.869]]}, "run_times": ["melt and quench of 2 cells with the learned potential PET-MAD, 64 runs (170 atoms): 2,165 to 5,495 s each on 4 vCPUs (AMD EPYC, Intel Xeon).", "r²SCAN relaxation, 128 runs (170 atoms): 115 to 897 s each on 16 vCPUs (AMD EPYC, Intel Xeon).", "HSE06 single point, 4 runs (170 atoms): 672 to 1,406 s each on 16 vCPUs (AMD EPYC, Intel Xeon)."]}